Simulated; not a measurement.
{"material": "amorphous LaTaO₄ on monolayer MoSe₂", "family": "amorphous insulators on monolayer channels", "design": {"channel": "MoSe2", "host": "La", "guest": "Ta", "share": 0.5, "nitrogen": 0}, "what": "one periodic stack of amorphous LaTaO₄ and monolayer MoSe₂, with two interfaces", "formula": "La19Mo12Ta19H8O80Se24", "method": "A stack is periodic, with one perfect trigonal prismatic sheet of 12 formula units between the two faces of a film of the insulator. The film was melted and quenched alone by the learned potential PET-MAD, with every mass set to 25 u, and four hydrogens on each face, which extra anions balance (two H₂O in an oxide). Restraints kept it within 21 Å, the anions apart, and each hydrogen on an anion near its face. That potential, with D3's dispersion, laid the sheet on the film and set the stack's height. Then r²SCAN+rVV10 relaxed its atoms for up to about eight steps at Γ, and r²SCAN at one other k-point lined up the sheet and the film's middle by the potentials at their atoms. The insulator's edges are medians over 6 cells of the glass alone, which PET-MAD quenched and r²SCAN relaxed. They are from PBE0 with 1/ε∞ of exact exchange, in one snapshot of PET-MAD's zero-point and 300 K vibrations. The sheet is cut from the 2H crystal, as r²SCAN+rVV10 relaxes that. Its edges are the free sheet's in HSE06, each moved as spin–orbit coupling moves r²SCAN's. The code is our DFT code, but for the crystal, the spin–orbit shifts and the glass's ε∞, which are VASP's.", "check_against_measurements": {"summary": "This method failed its check, against 20 barriers for holes by photoemission on MoS₂ and WS₂ of one or more layers. A change of insulator was 1.31 eV off (root mean square), where 0.5 was allowed and predicting no change gives 1.28. The values were 1.0 eV off, and the worst, one each of TiO₂ and ZnO, 2.5 eV. Three changes of channel on silica were 0.95 eV off, against 0.57. Six conduction edges by internal photoemission were from 0.4 eV too low to 1.4 eV too high. These figures are from before hydrogen was tethered to the anions in the melt. The channel's gap, which the barrier for electrons subtracts, is unchecked, as are the density, the permittivity and the bonds.", "properties": {}}, "caveats": ["The barriers rest on the dipoles of the film's faces, which the potential and the assumed amount of hydrogen set, and the standard errors leave that out. The potential feels no long-range field, and nothing keeps a film unpolarised. So a stack's barriers are for the film's middle, between faces whose own can differ by 2 eV. An insulator that is grown on a sheet may meet it quite differently, and its screening of the sheet's gap isn't included.", "A stack has a gap if r²SCAN gives it over 0.3 eV at its one k-point. The others are averaged in, and the mean is unsound if they are the majority.", "By our own rule, a cell is partly crystallised if its cations' strongest Bragg peak is over half a perfect crystal's. Glassy ones have 0.15 to 0.4 of it, and some lie between.", "The hybrid's gaps of these glasses can miss those of real films by about 2 eV either way. Silica's is 9.9 eV against a measured 8.9 (Afanas'ev and Stesmans, 2000).", "The quick quench leaves defects in some films, such as molecules of water, or silicon with under four anions."], "this_stack": {"electron_barrier_ev": 2.177, "hole_barrier_ev": 1.822, "r2scan_gap_at_one_k_point_ev": 1.848}, "mean_of_all_stacks": {"electron_barrier_ev": 2.312, "hole_barrier_ev": 1.686, "percent_with_a_gap": 100.0}, "partly_crystallised": false, "strongest_bragg_peak_of_the_cations": 0.277, "closest_pair_across_without_hydrogen": {"atoms": "Se–Ta", "angstrom": 2.88}, "hydrogens_on_no_anion": 0, "oxygens_with_two_or_more_hydrogens": 1, "quench_ps": 14.7, "structure_from_learned_potential": {"lattice_angstrom": [[11.46, 0.0, 0.0], [-5.73, 9.924, 0.0], [0.0, 0.0, 24.706]], "sites_fractional": [["Mo", 0.1514, 0.6358, 0.0706], ["Se", 0.8188, 0.3037, 0.0028], ["Se", 0.8166, 0.3041, 0.1365], ["Mo", 0.319, 0.9686, 0.0704], ["Se", 0.9857, 0.6368, 0.0027], ["Se", 0.9832, 0.6356, 0.1362], ["Mo", 0.1515, 0.1379, 0.0701], ["Se", 0.8187, 0.8032, 0.0039], ["Se", 0.8185, 0.8029, 0.1376], ["Mo", 0.318, 0.4694, 0.0705], ["Se", 0.9849, 0.137, 0.0034], ["Se", 0.9859, 0.1375, 0.1379], ["Mo", 0.4828, 0.8004, 0.071], ["Se", 0.1512, 0.4694, 0.0036], ["Se", 0.1511, 0.4694, 0.1377], ["Mo", 0.4838, 0.3028, 0.0695], ["Se", 0.1524, 0.9703, 0.0033], ["Se", 0.152, 0.9704, 0.136], ["Mo", 0.6509, 0.6363, 0.0704], ["Se", 0.3174, 0.3033, 0.0028], ["Se", 0.3182, 0.3032, 0.1368], ["Mo", 0.8212, 0.9708, 0.0708], ["Se", 0.4841, 0.6357, 0.0036], ["Se", 0.4845, 0.6355, 0.1379], ["Mo", 0.6517, 0.1379, 0.0695], ["Se", 0.318, 0.8018, 0.0042], ["Se", 0.317, 0.8017, 0.1379], ["Mo", 0.8171, 0.4697, 0.0691], ["Se", 0.4843, 0.1356, 0.0026], ["Se", 0.4854, 0.1369, 0.136], ["Mo", 0.9848, 0.8029, 0.07], ["Se", 0.6502, 0.47, 0.0025], ["Se", 0.6505, 0.4696, 0.1359], ["Mo", 0.9846, 0.303, 0.0706], ["Se", 0.6515, 0.9672, 0.005], ["Se", 0.6522, 0.9709, 0.1367], ["La", 0.9435, 0.0418, 0.8092], ["O", 0.6468, 0.5552, 0.3812], ["O", 0.0514, 0.5491, 0.7723], ["Ta", 0.0889, 0.7924, 0.6147], ["Ta", 0.215, 0.6638, 0.7347], ["O", 0.9022, 0.1354, 0.4089], ["Ta", 0.3532, 0.8417, 0.8457], ["La", 0.1864, 0.6026, 0.4408], ["O", 0.5008, 0.3022, 0.2388], ["O", 0.5959, 0.5613, 0.2747], ["Ta", 0.2714, 0.1749, 0.5067], ["O", 0.8216, 0.9826, 0.7154], ["Ta", 0.7869, 0.3712, 0.6328], ["O", 0.5531, 0.2297, 0.7342], ["O", 0.3698, 0.7281, 0.3796], ["O", 0.8428, 0.2372, 0.6542], ["Ta", 0.833, 0.0672, 0.6502], ["O", 0.042, 0.8828, 0.669], ["O", 0.6929, 0.0662, 0.3409], ["O", 0.2655, 0.4437, 0.4091], ["O", 0.4354, 0.8863, 0.5107], ["O", 0.0535, 0.3046, 0.3421], ["O", 0.7206, 0.1306, 0.8904], ["O", 0.8064, 0.4841, 0.2525], ["O", 0.9144, 0.0151, 0.2937], ["O", 0.7895, 0.6237, 0.8831], ["O", 0.2125, 0.8165, 0.775], ["O", 0.8207, 0.3823, 0.4787], ["O", 0.8025, 0.4732, 0.6905], ["O", 0.4426, 0.0917, 0.3525], ["O", 0.6748, 0.9463, 0.6167], ["O", 0.1375, 0.7104, 0.6753], ["O", 0.7054, 0.4066, 0.8195], ["O", 0.862, 0.2455, 0.2708], ["O", 0.4361, 0.9534, 0.6237], ["La", 0.4036, 0.7243, 0.5824], ["Ta", 0.8308, 0.2105, 0.4647], ["O", 0.1971, 0.7706, 0.8844], ["O", 0.6484, 0.1612, 0.4495], ["O", 0.9869, 0.1039, 0.6133], ["O", 0.483, 0.9713, 0.2532], ["O", 0.1911, 0.3645, 0.6497], ["O", 0.2937, 0.0187, 0.7003], ["O", 0.0237, 0.3563, 0.4583], ["O", 0.6032, 0.2099, 0.6326], ["O", 0.5847, 0.703, 0.5239], ["O", 0.9356, 0.4538, 0.5827], ["Ta", 0.6738, 0.9544, 0.8884], ["La", 0.529, 0.4828, 0.551], ["O", 0.2037, 0.7577, 0.5639], ["O", 0.1097, 0.2691, 0.832], ["Ta", 0.7007, 0.8192, 0.4689], ["O", 0.0732, 0.6196, 0.3663], ["O", 0.844, 0.1949, 0.538], ["O", 0.8829, 0.7261, 0.3228], ["O", 0.7003, 0.4317, 0.5819], ["La", 0.4345, 0.5709, 0.343], ["La", 0.0179, 0.7971, 0.4099], ["O", 0.7147, 0.5423, 0.4903], ["La", 0.1932, 0.1423, 0.6548], ["O", 0.709, 0.9865, 0.4788], ["Ta", 0.1155, 0.2735, 0.4118], ["La", 0.5809, 0.8107, 0.7327], ["La", 0.0378, 0.8941, 0.2631], ["O", 0.1803, 0.963, 0.5789], ["O", 0.2552, 0.1221, 0.2687], ["O", 0.3088, 0.2585, 0.5745], ["Ta", 0.2726, 0.9104, 0.5125], ["O", 0.3705, 0.7354, 0.787], ["Ta", 0.3015, 0.1351, 0.3408], ["O", 0.2655, 0.5912, 0.2863], ["O", 0.4176, 0.3188, 0.3528], ["Ta", 0.059, 0.379, 0.7989], ["Ta", 0.4741, 0.0718, 0.684], ["La", 0.5197, 0.9398, 0.4085], ["O", 0.2582, 0.5428, 0.5338], ["La", 0.6028, 0.3493, 0.4207], ["La", 0.0863, 0.3478, 0.564], ["O", 0.2132, 0.4773, 0.7477], ["O", 0.6794, 0.9475, 0.8123], ["O", 0.4147, 0.3225, 0.4743], ["O", 0.4632, 0.5632, 0.6265], ["O", 0.1644, 0.9297, 0.342], ["O", 0.4788, 0.826, 0.8923], ["O", 0.9276, 0.6857, 0.5817], ["O", 0.5124, 0.587, 0.7391], ["La", 0.2879, 0.8049, 0.3039], ["La", 0.9795, 0.6608, 0.8437], ["O", 0.102, 0.0599, 0.7458], ["Ta", 0.8777, 0.1366, 0.3244], ["O", 0.5503, 0.9988, 0.7284], ["O", 0.6094, 0.7762, 0.4047], ["O", 0.389, 0.3408, 0.6985], ["La", 0.6615, 0.1778, 0.8023], ["La", 0.6355, 0.2018, 0.2785], ["O", 0.2536, 0.8422, 0.4421], ["O", 0.4398, 0.0238, 0.8375], ["O", 0.9357, 0.7549, 0.7623], ["La", 0.0347, 0.4969, 0.289], ["O", 0.1048, 0.7383, 0.2532], ["O", 0.133, 0.2174, 0.4901], ["Ta", 0.8583, 0.5336, 0.5226], ["O", 0.0117, 0.4439, 0.8653], ["O", 0.3512, 0.6729, 0.6831], ["O", 0.8285, 0.9449, 0.8945], ["O", 0.0084, 0.6518, 0.4819], ["O", 0.1731, 0.9937, 0.4767], ["La", 0.6171, 0.4528, 0.7408], ["O", 0.9, 0.2398, 0.7744], ["O", 0.1673, 0.149, 0.388], ["O", 0.0828, 0.9217, 0.8318], ["Ta", 0.1033, 0.8957, 0.7445], ["Ta", 0.3524, 0.4816, 0.6883], ["O", 0.7191, 0.3864, 0.3413], ["La", 0.5945, 0.0773, 0.5546], ["Ta", 0.728, 0.5563, 0.3156], ["O", 0.866, 0.8366, 0.4599], ["O", 0.4064, 0.1005, 0.5197], ["H", 0.4023, 0.2431, 0.2437], ["H", 0.5223, 0.3943, 0.2487], ["H", 0.821, 0.5264, 0.2176], ["H", 0.5116, 0.9352, 0.2242], ["H", 0.0016, 0.3961, 0.8987], ["H", 0.1651, 0.9772, 0.8515], ["H", 0.7579, 0.6689, 0.9066], ["H", 0.7042, 0.4554, 0.852]]}, "structure_after_r2scan": {"lattice_angstrom": [[11.46, 0.0, 0.0], [-5.73, 9.924, 0.0], [0.0, 0.0, 24.706]], "sites_fractional": [["Mo", 0.1537, 0.6204, 0.0689], ["Se", 0.8214, 0.2876, 0.001], ["Se", 0.8194, 0.2886, 0.1357], ["Mo", 0.3222, 0.9529, 0.0689], ["Se", 0.9883, 0.6211, 0.0005], ["Se", 0.9861, 0.6187, 0.1353], ["Mo", 0.1539, 0.1214, 0.0684], ["Se", 0.822, 0.7881, 0.0023], ["Se", 0.8215, 0.7862, 0.1368], ["Mo", 0.321, 0.4537, 0.0686], ["Se", 0.9872, 0.1207, 0.0014], ["Se", 0.9891, 0.1215, 0.1371], ["Mo", 0.4851, 0.7842, 0.0697], ["Se", 0.1531, 0.4531, 0.0018], ["Se", 0.1538, 0.4534, 0.1364], ["Mo", 0.4866, 0.2865, 0.0676], ["Se", 0.1551, 0.9537, 0.0014], ["Se", 0.1551, 0.9545, 0.1352], ["Mo", 0.6538, 0.6211, 0.0686], ["Se", 0.3198, 0.2873, 0.0007], ["Se", 0.321, 0.2872, 0.1353], ["Mo", 0.8239, 0.9545, 0.0697], ["Se", 0.487, 0.6205, 0.0013], ["Se", 0.4867, 0.6187, 0.1368], ["Mo", 0.6541, 0.1221, 0.0682], ["Se", 0.3206, 0.7856, 0.0021], ["Se", 0.3193, 0.7856, 0.1371], ["Mo", 0.8203, 0.4542, 0.0673], ["Se", 0.487, 0.1192, 0.0005], ["Se", 0.4882, 0.122, 0.1353], ["Mo", 0.9875, 0.7861, 0.0686], ["Se", 0.6531, 0.4548, 0.0002], ["Se", 0.653, 0.4533, 0.1343], ["Mo", 0.9864, 0.2862, 0.0692], ["Se", 0.6541, 0.9514, 0.0039], ["Se", 0.6547, 0.9547, 0.1357], ["La", 0.9436, 0.051, 0.8098], ["O", 0.6464, 0.559, 0.3808], ["O", 0.0504, 0.554, 0.7732], ["Ta", 0.0873, 0.8002, 0.6151], ["Ta", 0.2144, 0.6704, 0.7359], ["O", 0.9005, 0.1387, 0.4087], ["Ta", 0.351, 0.8492, 0.8459], ["La", 0.1859, 0.6041, 0.4402], ["O", 0.499, 0.3011, 0.2369], ["O", 0.5916, 0.5591, 0.274], ["Ta", 0.27, 0.1767, 0.5085], ["O", 0.8219, 0.9932, 0.7157], ["Ta", 0.7829, 0.3777, 0.6337], ["O", 0.5544, 0.2379, 0.7369], ["O", 0.3688, 0.7308, 0.3785], ["O", 0.8322, 0.2389, 0.6553], ["Ta", 0.8307, 0.0733, 0.6497], ["O", 0.0404, 0.8906, 0.6696], ["O", 0.6903, 0.0669, 0.3418], ["O", 0.2636, 0.4443, 0.4078], ["O", 0.4354, 0.8916, 0.5121], ["O", 0.0496, 0.3069, 0.3418], ["O", 0.7189, 0.1297, 0.8927], ["O", 0.8056, 0.4864, 0.2519], ["O", 0.9118, 0.0167, 0.2926], ["O", 0.7964, 0.6427, 0.8854], ["O", 0.2099, 0.8221, 0.7776], ["O", 0.8215, 0.3861, 0.4797], ["O", 0.7985, 0.4808, 0.6911], ["O", 0.4371, 0.0831, 0.3509], ["O", 0.6707, 0.947, 0.6184], ["O", 0.1375, 0.7219, 0.6776], ["O", 0.7157, 0.4191, 0.8225], ["O", 0.8563, 0.2459, 0.2708], ["O", 0.4361, 0.9589, 0.6267], ["La", 0.4019, 0.7284, 0.5832], ["Ta", 0.8287, 0.2125, 0.4659], ["O", 0.1984, 0.7802, 0.8869], ["O", 0.6463, 0.1655, 0.4511], ["O", 0.9871, 0.1126, 0.6138], ["O", 0.4845, 0.9671, 0.2507], ["O", 0.1902, 0.3725, 0.6507], ["O", 0.2922, 0.0261, 0.7026], ["O", 0.0225, 0.3578, 0.4592], ["O", 0.5959, 0.218, 0.6333], ["O", 0.5849, 0.7091, 0.5254], ["O", 0.9327, 0.4581, 0.5838], ["Ta", 0.6692, 0.953, 0.8874], ["La", 0.5269, 0.4883, 0.5508], ["O", 0.2035, 0.7651, 0.5654], ["O", 0.1105, 0.2749, 0.8338], ["Ta", 0.7012, 0.8239, 0.4699], ["O", 0.0707, 0.622, 0.3658], ["O", 0.8419, 0.1966, 0.5395], ["O", 0.8799, 0.7268, 0.3215], ["O", 0.6976, 0.4363, 0.5815], ["La", 0.4338, 0.5771, 0.3425], ["La", 0.0147, 0.7978, 0.4095], ["O", 0.7158, 0.5477, 0.4899], ["La", 0.1913, 0.1498, 0.6562], ["O", 0.7098, 0.9919, 0.479], ["Ta", 0.1126, 0.274, 0.4119], ["La", 0.58, 0.8206, 0.73], ["La", 0.0348, 0.8967, 0.2625], ["O", 0.1773, 0.9697, 0.5783], ["O", 0.254, 0.1242, 0.2684], ["O", 0.3045, 0.2653, 0.5755], ["Ta", 0.271, 0.913, 0.5122], ["O", 0.3707, 0.7445, 0.7868], ["Ta", 0.2989, 0.1336, 0.3405], ["O", 0.2622, 0.593, 0.2859], ["O", 0.4209, 0.3151, 0.3538], ["Ta", 0.0618, 0.3867, 0.8007], ["Ta", 0.4728, 0.0803, 0.6858], ["La", 0.5179, 0.9427, 0.4102], ["O", 0.258, 0.5476, 0.5335], ["La", 0.6039, 0.3552, 0.422], ["La", 0.0862, 0.3506, 0.5633], ["O", 0.2144, 0.4847, 0.749], ["O", 0.6792, 0.9561, 0.8114], ["O", 0.414, 0.3236, 0.4759], ["O", 0.462, 0.5677, 0.6268], ["O", 0.1606, 0.9296, 0.3409], ["O", 0.4756, 0.8271, 0.892], ["O", 0.9268, 0.6924, 0.5816], ["O", 0.5158, 0.5973, 0.7388], ["La", 0.286, 0.808, 0.3036], ["La", 0.9814, 0.6661, 0.8443], ["O", 0.0986, 0.0646, 0.7468], ["Ta", 0.8758, 0.1381, 0.3243], ["O", 0.5499, 0.0084, 0.7305], ["O", 0.6061, 0.7772, 0.4065], ["O", 0.3865, 0.3466, 0.7009], ["La", 0.6628, 0.1836, 0.8041], ["La", 0.6302, 0.1978, 0.2805], ["O", 0.2549, 0.8448, 0.4418], ["O", 0.4405, 0.0315, 0.8399], ["O", 0.9345, 0.7573, 0.7628], ["La", 0.0303, 0.4972, 0.2891], ["O", 0.1029, 0.7418, 0.2511], ["O", 0.1331, 0.2196, 0.4891], ["Ta", 0.8586, 0.5381, 0.5232], ["O", 0.0208, 0.4557, 0.8673], ["O", 0.3493, 0.6778, 0.6836], ["O", 0.8195, 0.935, 0.8935], ["O", 0.0097, 0.6561, 0.4825], ["O", 0.1738, 0.9971, 0.476], ["La", 0.6164, 0.4606, 0.7442], ["O", 0.9014, 0.2474, 0.7767], ["O", 0.1649, 0.1512, 0.3861], ["O", 0.0804, 0.9272, 0.8323], ["Ta", 0.1007, 0.8998, 0.745], ["Ta", 0.3519, 0.4883, 0.6889], ["O", 0.718, 0.388, 0.3414], ["La", 0.593, 0.0834, 0.5565], ["Ta", 0.725, 0.5563, 0.315], ["O", 0.8664, 0.8422, 0.4599], ["O", 0.4044, 0.1031, 0.5213], ["H", 0.4006, 0.243, 0.243], ["H", 0.5217, 0.3939, 0.2465], ["H", 0.8219, 0.5321, 0.2176], ["H", 0.5248, 0.9278, 0.2284], ["H", 0.0161, 0.411, 0.901], ["H", 0.1635, 0.9826, 0.8517], ["H", 0.779, 0.7137, 0.896], ["H", 0.7084, 0.4655, 0.8544]]}, "definitions": "The barrier for holes is the channel's valence edge less the insulator's, and that for electrons is the insulator's conduction edge less the channel's. By our own rule, the glass's valence edge passes over one filled level for every 20 anions, which in oxides usually puts it 0.2 to 0.7 eV under the highest, and with nitrogen can put it further. Its conduction edge passes over up to as many empty levels that are spread over fewer than ten atoms.", "run_times": ["r²SCAN and HSE06 on the channel in our DFT code, 2 runs (3 to 12 atoms): 10 to 58 s each on 16 vCPUs (AMD EPYC).", "melt, quench and vibrations of the glass with PET-MAD, 6 runs (96 atoms): 707 to 2,110 s each on 4 vCPUs (AMD EPYC, Intel Xeon).", "r²SCAN relaxation of the glass in our DFT code, 6 runs (96 atoms): 249 to 568 s each on 16 vCPUs (AMD EPYC).", "levels of the glass in our DFT code, once with HSE06 and twice with dielectric-dependent PBE0, 6 runs (96 atoms): 239 to 573 s each on 16 vCPUs (AMD EPYC, Intel Xeon).", "melt and quench of the film with PET-MAD, 16 runs (126 atoms): 955 to 2,095 s each on 4 vCPUs (AMD EPYC, Intel Xeon).", "relaxation of the sheet on the film with PET-MAD and D3, 16 runs (162 atoms): 455 to 770 s each on 4 vCPUs (AMD EPYC).", "r²SCAN+rVV10 relaxation of the stack in our DFT code, 15 runs (162 atoms): 79 to 463 s each on 16 vCPUs (AMD EPYC, Intel Xeon).", "r²SCAN+rVV10 relaxation of the stack in our DFT code, with no result as it stopped with an error, 2 runs: 568 to 605 s each on 16 vCPUs (AMD EPYC)."]}